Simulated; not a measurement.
{"formula": "BiCoIrO6", "space_group": "P4_2nm", "property": "lattice thermal conductivity", "of": {"temperature_K": 300}, "method": {"name": "the phonons' Boltzmann equation with three-phonon, four-phonon and isotope scattering but none by spins, and wave-like tunnelling between branches, on forces from r²SCAN+U", "program": "The DFT code, phono3py 4.13 and FourPhonon 1.3, with our own scripts for the force constants", "known_error": "In our test of r²SCAN near 300 K on 44 crystals that are bonded in three dimensions, it lay typically 13% above single crystals' measured values and 50% above polycrystals', and one in ten was off by a factor of 2. None of those was a metal or a magnet, or held hydrogen."}, "notes": ["Co and Ir are ordered here on sites with like surroundings, over which a real sample may mix them at random. The conductivity is the ordered model's. Scattering by disorder is left out, so the disordered alloy's may be several times lower, above all where it mixes unlike masses.", "The conductivity is a mean over directions, for the perfect lattice as it is at 0 K, whether or not that survives to this temperature.", "The force constants were fitted to the forces in 40 randomly displaced supercells, without the long-range forces of Born charges, for which the crystal's gap in r²SCAN+U is too narrow.", "The forces are those of the antiferromagnetic state that was calculated, at 0 K. Heat that the spins carry is left out, and so is their scattering of phonons. That scattering would lower the lattice's part, above all where the spins are disordered. In our test at 300 K, MnF₂, MnO and MnTe, and NiO and Fe₂O₃ with a U, came out at 0.7 to 1.4 times their measured conductivities, but Cr₂O₃ at 3.4 times.", "The strongest bonds set the cubic forces' share, which says little of a loosely held atom.", "The carriers' medians are weighted by the heat that each mode carries, and that of the free path needn't be the product of the other two. These medians follow whichever modes still carry the heat, so more scattering can raise them.", "Branches are counted from the lowest at each wavevector.", "The phonons' mesh has 405 wavevectors, and a listed mode's share of the heat is that of all its equivalent wavevectors together. The modes nearest Γ also stand for the longer waves that the mesh misses, so their shares, and those of the lowest frequencies, depend on the mesh.", "Tunnelling between branches is in the conductivity, and is left out of the shares of the heat and of the medians.", "The heat capacity and the diffusivity too are the vibrations' alone.", "Wavevectors q are in the reciprocal axes of the conventional cell.", "The vibrations are calculated without spin–orbit coupling, which can shift them with such heavy atoms.", "The remaining notes are on the crystal's structure and ground state.", "The magnetic orders were compared without spin–orbit coupling, which is strong on Ir, and can change which is lowest.", "r²SCAN+U can choose the wrong magnetic order, or give one to a crystal that really has none."], "caution": "The crystal's structure or ground state is in some doubt; see the notes after the results.", "values": {"conductivity_W_per_m_K": 11, "conductivity_by_axis_W_per_m_K": {"a": 10, "b": 10, "c": 11}, "isotopically_pure_conductivity_W_per_m_K": 11, "conductivity_in_100_nm_grains_W_per_m_K": 6.1, "conductivity_by_axis_within_one_100_nm_grain_W_per_m_K": {"a": 6.4, "b": 6.4, "c": 5.5}, "frequency_below_which_heat_is_carried_in_100_nm_grains_cm-1": {"50%": 77, "90%": 172}, "percent_of_heat_by_the_lowest_three_branches_in_100_nm_grains": 56, "lattice_thermal_diffusivity_mm2_per_s": 3.9, "isochoric_heat_capacity_MJ_per_m3_K": 2.72, "heat_carriers": {"median_free_path_nm": 59, "median_speed_km_per_s": 2.8, "median_lifetime_ps": 20, "percent_of_heat_capacity_that_carries_half_the_heat": 0.92}, "frequency_below_which_heat_is_carried_cm-1": {"50%": 60, "90%": 130}, "percent_of_heat_by_frequency_cm-1": {"0 to 40": 23, "40 to 60": 26, "60 to 80": 17, "80 to 100": 13, "100 to 120": 8, "120 to 140": 5, "140 to 160": 1, "160 to 180": 2, "over 180": 5}, "percent_of_heat_by_branch": {"1": 28, "2": 20, "3": 21, "4": 5, "5": 11, "6": 2, "7 to 54": 13}, "modes_that_carry_the_most_heat": [{"branch": 3, "at": "q = (1/9, 0, 1/5)", "equivalent_wavevectors": 8, "frequency_cm-1": 58, "speed_km_per_s": 5.4, "lifetime_ps": 35, "percent_of_heat": 6.1}, {"branch": 3, "at": "q = (0, 0, 1/5)", "equivalent_wavevectors": 2, "frequency_cm-1": 45, "speed_km_per_s": 6.3, "lifetime_ps": 70, "percent_of_heat": 4.2}, {"branch": 1, "at": "q = (1/9, 0, 0)", "equivalent_wavevectors": 4, "frequency_cm-1": 23, "speed_km_per_s": 2.9, "lifetime_ps": 130, "percent_of_heat": 3.9}, {"branch": 3, "at": "q = (1/9, 0, 0)", "equivalent_wavevectors": 4, "frequency_cm-1": 37, "speed_km_per_s": 4.6, "lifetime_ps": 39, "percent_of_heat": 3.0}, {"branch": 1, "at": "q = (1/9, 0, 1/5)", "equivalent_wavevectors": 8, "frequency_cm-1": 30, "speed_km_per_s": 2.8, "lifetime_ps": 59, "percent_of_heat": 2.7}, {"branch": 5, "at": "q = (1/9, 0, 2/5)", "equivalent_wavevectors": 8, "frequency_cm-1": 93, "speed_km_per_s": 5.2, "lifetime_ps": 20, "percent_of_heat": 2.4}, {"branch": 2, "at": "q = (1/9, 0, 1/5)", "equivalent_wavevectors": 8, "frequency_cm-1": 38, "speed_km_per_s": 3.6, "lifetime_ps": 31, "percent_of_heat": 2.3}, {"branch": 2, "at": "q = (1/9, 0, 0)", "equivalent_wavevectors": 4, "frequency_cm-1": 32, "speed_km_per_s": 4.0, "lifetime_ps": 38, "percent_of_heat": 2.1}], "heat_capacity_weighted_anharmonic_linewidth_percent_of_frequency": 1.3, "cubic_forces_at_classical_thermal_displacements_percent_of_harmonic": 14, "four_phonon_percent_of_heat_carrying_phonons_scattering": 4, "tunnelling_percent_of_conductivity": 2}, "structure": {"cell": {"a": 4.684, "c": 9.66}, "sites": [["Bi", "2a", 0, 0, 0], ["Co", "2a", 0, 0, 0.3309], ["Ir", "2a", 0, 0, 0.6679], ["O", "4c", 0.1796, 0.1796, 0.5051], ["O", "4c", 0.1938, 0.1938, 0.8187], ["O", "4c", 0.2091, 0.2091, 0.1714]], "relaxed_in": "r²SCAN+U (U = 2.3 eV on Co)", "starting_structure": "a calculated one from the Alexandria database"}, "ground_state": {"method": "r²SCAN+U", "program": "dft", "energy_above_hull_meV_per_atom": 23, "magnetic_order": "antiferromagnetic"}, "notes_on_the_results": {"notes": ["The conductivity would be 4% higher without four-phonon scattering, and 1% lower in the relaxation-time approximation.", "Our own correction for the longest sound waves, which phono3py's mesh samples poorly, gives 14% of the conductivity.", "The grains' walls are taken to scatter every phonon. The conductivity in grains includes 0.22 W/(m K) of tunnelling, which was calculated again with the walls' scattering added to the modes' widths. The values by axis within one grain include tunnelling.", "By the fitted force constants, the lowest optical mode at Γ is 71 cm⁻¹, moving the atoms mostly perpendicular to c, with 76% of its kinetic energy on Bi and 14% on Ir; and the lowest mode of the waves that double the cell, at Z, is 45 cm⁻¹, moving the atoms mostly perpendicular to c, with 51% of its kinetic energy on Bi, 29% on Ir and 12% on O. A mode can be low because its atoms are heavy, so these shares needn't show which atom is held most loosely.", "A separate calculation of its harmonic spectrum, by frozen waves, found no imaginary mode at its own wavevectors.", "The remaining notes are on the crystal's structure and ground state.", "The ground state's band edges weren't searched for again with spin–orbit coupling, so its gap with that may be too wide.", "The crystal has moments on Ir, which has no U, and in our tests on such compounds so narrow a gap in r²SCAN+U was typically a seventh of HSE06's."]}, "run_times": {"this_property": ["Drawing of randomly displaced supercells: 3 s on 4 vCPUs (Intel Xeon).", "r²SCAN+U single point, 42 runs (spin-polarised): from 3.5 min (108 atoms, 18 k-points) to 15 min (180 atoms, 16 k-points) on 16 vCPUs (AMD EPYC), summing to 5.3 h.", "r²SCAN+U single point, 2 runs (180 atoms, 48 k-points, spin-polarised): 18 to 20 min each on 32 vCPUs (AMD EPYC).", "phono3py and FourPhonon, phonon Boltzmann transport with three-phonon scattering and randomly sampled four-phonon processes, after a fit of force constants to given forces (18 atoms, 405 three-phonon q-points): 2.9 min on 16 vCPUs (AMD EPYC).", "Together these used 106 vCPU-hours."]}}